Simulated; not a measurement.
{"formula": "K2Cd3F8", "space_group": "C2/m", "property": "Bader charges", "method": {"name": "r²SCAN, with Bader's analysis of the density", "program": "our DFT code", "known_error": "In our tests on over 100 crystals, our DFT code's and VASP's mean charges of an element differed by 0.01 e in the median, and by about 0.3 e at most, in perchlorates, where our DFT code's match a calculation with all the electrons."}, "notes": ["A Bader charge is not an oxidation state: in a salt it's usually smaller, and in an alloy it also counts how the atoms share the space.", "Our own script averages the atoms' charges, and gives any maximum of the density on a bond between two like atoms of a non-metal or metalloid to those atoms.", "The remaining notes are on the crystal's structure and ground state.", "The gap of a halide in r²SCAN is typically 25 to 35% too narrow, by our tests."], "structure": {"cell": {"a": 12.479, "b": 6.945, "c": 5.831, "beta": 110.7}, "sites": [["K", "4i", 0.2792, 0, 0.8418], ["Cd", "2a", 0, 0, 0], ["Cd", "4h", 0, 0.259, 0.5], ["F", "4i", 0.0954, 0, 0.4132], ["F", "4i", 0.3947, 0, 0.5481], ["F", "8j", 0.1047, 0.2156, 0.8922]], "relaxed_in": "r²SCAN", "starting_structure": "a calculated one from the Alexandria database"}, "values": {"mean_charges_e": {"K": 0.91, "Cd": 1.48, "F": -0.78}, "mean_basin_volumes_Å3": {"K": 20.2, "Cd": 14.9, "F": 16.9}}, "ground_state": {"method": "r²SCAN", "program": "our DFT code", "energy_above_hull_meV_per_atom": 41, "magnetic_order": "none"}, "notes_on_the_results": {"notes": ["The basins leave out 7% of the cell, where the density is under 0.001 electrons per bohr³."]}, "run_times": {"this_property": ["Our DFT code, r²SCAN single point with Bader charges (13 atoms, 189 k-points): 46 s on 4 vCPUs (Intel Xeon)."]}}